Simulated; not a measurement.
{"formula": "K2GeO2", "space_group": "P-1", "property": "refractive index and optical absorption", "method": {"name": "r²SCAN by independent particles, moved to HSE06's gap, without excitons, local fields, phonons or spin–orbit coupling", "program": "dft", "known_error": "In our tests on 54 crystals with direct gaps over 1.2 eV, it missed the refractive index measured below the gap by 3% on average, while Abbe numbers were about a quarter too high, and absorption near the edge was often only half the measured."}, "notes": ["The onsets share the error of HSE06's gap. In our tests on 31 oxides and halides of Zn, Cd, Ga, In, Ge, Sn or Sb, HSE06's gap was nearly always narrower than the measured one, by 0.55 eV on average.", "Coordinates of k are in the reciprocal axes of the conventional cell.", "The remaining notes are on the crystal's structure and ground state.", "The gap in r²SCAN is typically 20 to 30% too narrow, by our tests."], "values": {"refractive_index_at_long_wavelengths": 1.81, "electronic_permittivity": 3.26, "refractive_index_at_589_nm": 1.88, "refractive_index_at_589_nm_by_polarisation": {"at 53° from b": 1.84, "at 49° from a": 1.86, "at 38° from b": 1.93}, "birefringence_at_long_wavelengths": 0.072, "birefringence_at_589_nm": 0.091, "abbe_number": null, "onset_of_direct_absorption_at_1_per_μm_eV": 3.33, "onset_above_band_gap_eV": 0.62, "onset_of_direct_absorption_at_10_per_μm_eV": 3.63, "direct_absorption_at_589_nm_per_μm": 0, "efficiency_of_an_ideal_solar_cell_0.5_μm_thick_by_direct_absorption_percent": 2.6}, "structure": {"cell": {"a": 6.84, "b": 7.122, "c": 9.791, "alpha": 74.93, "beta": 72.36, "gamma": 61.99}, "sites": [["K", "2i", 0.0044, 0.2414, 0.0243], ["K", "2i", 0.025, 0.5316, 0.6802], ["K", "2i", 0.4598, 0.4252, 0.3663], ["K", "2i", 0.486, 0.9588, 0.2943], ["Ge", "2i", 0.0621, 0.0485, 0.6083], ["Ge", "2i", 0.4846, 0.6894, 0.0351], ["O", "2i", 0.1863, 0.8219, 0.4883], ["O", "2i", 0.2161, 0.2063, 0.5175], ["O", "2i", 0.3109, 0.398, 0.8555], ["O", "2i", 0.346, 0.4889, 0.1154]], "relaxed_in": "r²SCAN", "starting_structure": "a guess, made by putting other elements into another crystal's structure, and relaxing or resizing it with learned potentials"}, "ground_state": {"method": "r²SCAN", "program": "dft", "energy_above_hull_meV_per_atom": 51, "magnetic_order": "none"}, "notes_on_the_results": {"notes": ["Every transition is moved up by 0.58 eV, which makes the least direct gap 2.71 eV, as in HSE06. That is also its band gap.", "The transition across r²SCAN's least direct gap, at the zone-boundary point k = (0.5, 0, 0.5), is forbidden or nearly so: its Kane energy 2|p|²/m is under 0.01 eV. The first transition at that point whose mean Kane energy is 1 eV or more lies 1.48 eV higher.", "Direct absorption that is under 1 per μm, but can still matter in a thick piece, begins at the least direct gap of 2.71 eV.", "Some polarisation reaches 1 per μm at 3.18 eV, and at 3.47 eV all of them do, a spread of 0.29 eV. The first polarisation lies at 8° from b and the last at 39° from c, 80° apart.", "Up to 10 eV, the mean ε₂, smoothed by 0.1 eV, has peaks of 0.98 at 3.7 eV, 2.9 at 4.5 eV and 2.7 at 8.3 eV.", "The mean index rises by 0.0630 from 656 to 486 nm, for an Abbe number of 13.9, which doesn't count, since the crystal absorbs at or near those wavelengths.", "Sunlight (AM1.5G) offers 3.9 mA/cm² above the band gap of 2.71 eV, of which a film 500 nm thick on a mirror, with no reflection at its front, absorbs 1.2. With only the radiative loss of a perfect absorber with that gap, a film's efficiency would be 2.6%."]}, "run_times": {"this_property": ["HSE06 single point (20 atoms, 32 k-points): 22 s on 32 vCPUs (Intel Xeon).", "r²SCAN single point with independent-particle optics (20 atoms, 48 k-points, 165 bands, k·p interpolation between the k-points): 26 s on 16 vCPUs (Intel Xeon).", "r²SCAN single point with independent-particle optics (20 atoms, 48 k-points, 1 k-point for the optics, 32 empty bands): 19 s on 16 vCPUs (Intel Xeon).", "Together these used 24 vCPU-minutes."]}}